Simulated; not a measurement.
{"series": "The coherent twin boundary on (1 1 1) in fcc Al, by biaxial strain", "what_changes": "the biaxial strain", "about": "These values are gathered from the members' own records, and the series may have further members that aren't given here. A pair of members is compared in the methods that have both. The methods disagree on it if two put it in opposite orders, each by more than any stated margin, and it's otherwise too close to tell if one is within that margin. Signs are counted likewise. A percentage is null where the mean size is within the margin. Agreement between methods doesn't show that they're right.", "quantities": [{"quantity": "the fault's energy, in mJ/m²", "methods_and_checks": [{"for": ["−2% of biaxial strain", "+2% of biaxial strain"], "about": "r²SCAN relaxed a member in the DFT code, with plane waves and PAW, and any other functional is a single point on that structure, scaled to its own volume but for HSE06 and TASK. The strain lies in the fault's plane, and the crystal is free along the normal. Against measured intrinsic faults in eight fcc metals, three of them from compilations, the median error was 7% (11 mJ/m²) in r²SCAN, 9% in PBEsol and 21% in RPBE. Other stackings weren't checked, nor any hcp metal but Co. The effect of strain or of carriers hasn't been checked against measurements."}, {"for": ["none"], "about": "r²SCAN relaxed a member in the DFT code, with plane waves and PAW, and any other functional is a single point on that structure, scaled to its own volume but for HSE06 and TASK. Against measured intrinsic faults in eight fcc metals, three of them from compilations, the median error was 7% (11 mJ/m²) in r²SCAN, 9% in PBEsol and 21% in RPBE. Other stackings weren't checked, nor any hcp metal but Co."}], "members": [{"member": "−2% of biaxial strain", "r2SCAN": 66.8, "PBEsol": 51.2, "RPBE": 48.2, "LDA": 53.7}, {"member": "none", "r2SCAN": 63.5, "PBEsol": 54.3, "RPBE": 51.8, "LDA": 57.0}, {"member": "+2% of biaxial strain", "r2SCAN": 69.8, "PBEsol": 59.7, "RPBE": 56.6, "LDA": 62.8}], "agreement": {"margin": 2.0, "all methods": {"on_each_member's_sign": {"agree": 3, "disagree": 0}, "on_each_pair's_order": {"agree": 2, "disagree": 1}}, "PBEsol against r2SCAN": {"on_each_member's_sign": {"agree": 3, "disagree": 0}, "on_each_pair's_order": {"agree": 2, "disagree": 1}, "mean_difference": -11.6, "mean_absolute_difference_as_percent_of_the_mean_size": 17.4, "mean_absolute_difference_in_changes_between_members_as_percent_of_their_mean_size": 101.6}, "RPBE against r2SCAN": {"on_each_member's_sign": {"agree": 3, "disagree": 0}, "on_each_pair's_order": {"agree": 2, "disagree": 1}, "mean_difference": -14.5, "mean_absolute_difference_as_percent_of_the_mean_size": 21.7, "mean_absolute_difference_in_changes_between_members_as_percent_of_their_mean_size": 109.5}, "LDA against r2SCAN": {"on_each_member's_sign": {"agree": 3, "disagree": 0}, "on_each_pair's_order": {"agree": 2, "disagree": 1}, "mean_difference": -8.87, "mean_absolute_difference_as_percent_of_the_mean_size": 13.3, "mean_absolute_difference_in_changes_between_members_as_percent_of_their_mean_size": 104.8}}}]}